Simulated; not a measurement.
{"formula": "K4Si23", "space_group": "Pm-3n", "property": "relaxed structure and ground state", "method": {"name": "BLYP", "program": "dft", "in_general": "The crystal is relaxed with density functional theory in a plane-wave PAW code, using BLYP, a GGA functional, with spin. DFT starts from a learned potential's guess (PET-MAD or PET-OMat) where that lies near the starting structure, and from the starting structure too where the guess goes far. A few collinear magnetic orders are tried wherever a moment survives, and the relaxation keeps the starting symmetry unless such an order lowers it. All this is at 0 K, for perfectly ordered crystals, without zero-point energy, spin–orbit coupling, a Hubbard U or long-range dispersion forces."}, "structure": {"cell": {"a": 10.513}, "sites": [["K", "2a", 0, 0, 0], ["K", "6c", 0.25, 0, 0.5], ["Si", "6d", 0.25, 0.5, 0], ["Si", "16i", 0.185, 0.185, 0.185], ["Si", "24k", 0, 0.1194, 0.306]], "relaxed_in": "BLYP", "starting_structure": "a calculated one from the Materials Project", "before_relaxation": {"space_group": "Pm-3n", "cell": {"a": 10.285}, "sites": [["K", "2a", 0, 0, 0], ["K", "6c", 0.25, 0, 0.5], ["Si", "6d", 0.25, 0.5, 0], ["Si", "16i", 0.185, 0.185, 0.185], ["Si", "24k", 0, 0.1184, 0.3066]]}}, "values": {"volume_Å3_per_atom": 21.52, "density_g_per_cm3": 2.29, "formation_energy_eV_per_atom": 0.036, "band_gap_eV": 0.0, "magnetic_order": "none"}, "notes_on_the_results": {"notes": ["Relaxed K₄Si₂₃: space group Pm-3n, 54 atoms in the primitive cell, 21.52 Å³ per atom, 2.29 g/cm³", "Neighbours: K1 has 20 Si (8 at 3.37 and 12 at 3.45 Å). K2 has 20 Si (8 at 3.56, 4 at 3.72 and 8 at 3.90 Å) [4 more Si at 4.04 Å]. Si1 has 4 Si at 2.46 Å and 4 K at 3.72 Å. Si2 has 4 Si (1 at 2.37 and 3 at 2.42 Å) and 4 K (1 at 3.37 and 3 at 3.90 Å) [12 more Si at 3.89 to 3.95 Å]. Si3 has 4 Si (2 at 2.42, 1 at 2.46 and 1 at 2.51 Å) and 3 K (1 at 3.45 and 2 at 3.56 Å) [1 more K at 4.04 Å].", "Formation energy: 0.036 eV per atom, from bcc K (space group Im-3m) and Si (space group Fd-3m).", "Magnetism: no moments survive from a start with parallel spins.", "Band gap (BLYP): none, so it is a metal. Its Fermi level lies about 0.6 eV above a gap of about 1.3 eV, with 8 electrons between them for every 54 atoms. The density of states at the Fermi level, averaged over about 0.1 eV, is 0.44 per eV per atom."]}, "run_times": {"this_calculation": ["The learned potential PET-MAD, first guess at the structure, which DFT may not use (54 atoms): 16 s on 4 vCPUs (Intel Xeon).", "BLYP single point, 3 runs (54 atoms): from 10 s (5×5×5 k-mesh) to 14 s (3×3×3 k-mesh, spin-polarised) on 16 vCPUs, summing to 35 s.", "BLYP single point (54 atoms, 32 k-points, light settings): 29 s on 4 vCPUs (Intel Xeon).", "BLYP relaxation (54 atoms, 54 k-points, 5 steps): 18 s on 16 vCPUs (Intel Xeon).", "BLYP single point with band energies (54 atoms, 54 k-points, bands at 19 k-points): 18 s on 16 vCPUs (AMD EPYC).", "Together these used 22 vCPU-minutes."]}}